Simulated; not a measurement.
{"formula": "SrCuBi", "space_group": "P6_3/mmc", "property": "band gap", "method": {"name": "HSE06, without phonons or spin–orbit coupling, but for the values that name the coupling", "program": "dft", "known_error": "In our tests on 80 compounds of Cu or Ag, HSE06 missed the measured gap by 0.35 eV on average, and was usually too narrow."}, "notes": ["The change that spin–orbit coupling makes to the gap is from HSE06 made self-consistent with it."], "caution": "Some of these results are doubtful; see the notes after them.", "structure": {"cell": {"a": 4.61, "c": 8.851}, "sites": [["Sr", "2a", 0, 0, 0], ["Cu", "2c", "1/3", "2/3", 0.25], ["Bi", "2d", "1/3", "2/3", 0.75]], "relaxed_in": "r²SCAN+rVV10", "starting_structure": "a calculated one from the Materials Project"}, "values": {"band_gap_eV": 0.25, "gap_type": "direct", "valence_top_at": "Γ", "conduction_bottom_at": "Γ", "least_direct_gap_eV": 0.25, "band_gap_with_spin_orbit_eV": 0.0}, "ground_state": {"method": "r²SCAN+rVV10", "program": "dft", "energy_above_hull_meV_per_atom": 40, "band_gap_eV": 0.0, "band_gap_with_spin_orbit_eV": 0.0, "magnetic_order": "none"}, "notes_on_the_results": {"notes": ["With the coupling, any gap is under 0.05 eV.", "The remaining notes are on the crystal's structure and ground state.", "The ground state's bands, in r²SCAN+rVV10, touch or overlap only slightly, and that functional can close a real gap.", "Spin–orbit coupling takes the ground state's density of states at the Fermi level from 0.01 to 0.10 per eV per atom."]}, "run_times": {"this_property": ["HSE06 single point with band energies, 3 runs (6 atoms, 108 k-points): from 17 s (bands at 1 k-point) to 23 s (bands at 3 k-points) on 16 vCPUs (AMD EPYC), summing to 62 s.", "HSE06+SOC single point with band energies (6 atoms, 108 k-points, bands at 1 k-point): 4.0 min on 16 vCPUs (Intel Xeon).", "Together these used 80 vCPU-minutes."]}}